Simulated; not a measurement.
{"formula": "WP4O13", "space_group": "P-1", "property": "one free layer's structure and bands, and the energy to peel it off the crystal", "method": {"name": "r²SCAN+rVV10, with HSE06 for the gap that is marked so", "program": "dft", "known_error": "In our tests its exfoliation energies lay within the wide scatter of measurements for three crystals and 35% under the one measurement for a fourth, the gaps of 11 monolayers were on average a fifth narrower than tunnelling spectra give on a substrate (which itself narrows them), and the ionisation energies of three dichalcogenides were within 0.15 eV of the usual values on a substrate, so that with the narrow gaps their affinities came out 0.4 to 0.6 eV too large, while wide-gap BN's ionisation energy was 1.5 eV too small. Those tests were all without HSE06."}, "notes": ["Here k is in the reciprocal vectors of the layer's cell.", "The layer's other figures leave out spin–orbit coupling.", "The shortest contact between the crystal's layers is O–O.", "The layer was relaxed with about 14 Å of vacuum between its images, keeping its symmetry, and wasn't tested for distortions or unstable vibrations. Its cell is converged to about 0.3% by its stress, with any steps made between relaxations in fixed cells.", "The space group and the ground state are the bulk crystal's, as are the sizes of the errors in the later notes, though their warnings about the method hold for the layer too.", "The remaining notes are on the crystal's structure and ground state.", "The gap in r²SCAN+rVV10 is typically 20 to 30% too narrow, by our tests."], "caution": "Some of these results are doubtful; see the notes after them.", "structure": {"free_layer": {"layer_group_in_its_standard_setting": "p1", "cell": {"a": 4.997, "b": 8.122, "gamma": 97.77}, "columns": ["element", "x", "y", "height_Å"], "atoms": [["W", 0.9133, 0.0056, 0.0], ["P", 0.3527, 0.8518, -1.869], ["P", 0.7697, 0.3896, -0.085], ["P", 0.1785, 0.6716, 0.49], ["P", 0.4745, 0.1583, 1.873], ["O", 0.4126, 0.8298, -3.26], ["O", 0.1308, 0.9661, -1.508], ["O", 0.644, 0.4833, -1.079], ["O", 0.2422, 0.6854, -1.073], ["O", 0.5995, 0.929, -0.966], ["O", 0.8818, 0.229, -0.559], ["O", 0.9534, 0.7901, 0.615], ["O", 0.0276, 0.4894, 0.645], ["O", 0.2358, 0.0887, 0.913], ["O", 0.586, 0.332, 1.17], ["O", 0.4051, 0.7086, 1.391], ["O", 0.7029, 0.0499, 1.508], ["O", 0.4036, 0.1732, 3.26]], "relaxed_in": "r²SCAN+rVV10"}, "bulk_crystal": {"cell": {"a": 5.08, "b": 7.75, "c": 11.802, "alpha": 82.84, "beta": 79.74, "gamma": 84.91}, "sites": [["W", "2i", 0.0889, 0.0448, 0.2711], ["P", "2i", 0.0437, 0.3621, 0.6978], ["P", "2i", 0.3077, 0.1278, 0.8655], ["P", "2i", 0.3748, 0.409, 0.1995], ["P", "2i", 0.4821, 0.2071, 0.4134], ["O", "2i", 0.0418, 0.8084, 0.339], ["O", "2i", 0.0808, 0.0117, 0.8501], ["O", "2i", 0.1083, 0.5089, 0.612], ["O", "2i", 0.1581, 0.273, 0.2033], ["O", "2i", 0.2064, 0.5912, 0.2015], ["O", "2i", 0.2501, 0.0949, 0.3962], ["O", "2i", 0.2538, 0.8839, 0.6513], ["O", "2i", 0.2694, 0.2951, 0.7734], ["O", "2i", 0.3134, 0.1689, 0.981], ["O", "2i", 0.3897, 0.601, 0.889], ["O", "2i", 0.4296, 0.9665, 0.1957], ["O", "2i", 0.4365, 0.3788, 0.3297], ["O", "2i", 0.4883, 0.2282, 0.5331]], "relaxed_in": "r²SCAN+rVV10", "starting_structure": "a calculated one from the Materials Project"}}, "values": {"exfoliation_energy_meV_per_Å2": 22.5, "exfoliation_energy_meV_per_atom": 49, "layer_band_gap_eV": 2.52, "layer_gap_is_direct": null, "layer_least_direct_gap_eV": 2.53, "layer_least_direct_gap_at": "Γ", "layer_band_gap_hse06_eV": 3.5, "layer_band_gap_with_spin_orbit_eV": 2.43, "layer_ionisation_energy_eV": 9.76, "layer_electron_affinity_eV": 7.24, "layer_magnetic_order": "none", "layer_thickness_between_outermost_nuclei_Å": 6.52, "layer_strain_when_freed_percent": {"least": -2.7, "greatest": 5.4}, "layer_spacing_in_the_crystal_Å": 5.77, "shortest_contact_between_layers_Å": 2.8}, "ground_state": {"method": "r²SCAN+rVV10", "program": "dft", "energy_above_hull_meV_per_atom": 75, "magnetic_order": "none"}, "notes_on_the_results": {"notes": ["The layer changes its shape when it's freed, with atoms moving by up to 0.8 Å.", "The layer's gap comes out indirect, with its valence top at k = (0.5, 0) and its conduction bottom at Γ, but by under 0.1 eV, too little for the method to settle.", "In HSE06, by the DFT code, at the same positions and without spin–orbit coupling, the layer's gap is 3.50 eV, direct or nearly so. The crystal's gap in HSE06 is 3.37 eV.", "In the DFT code's r²SCAN+rVV10, the layer's gap is 2.43 eV with spin–orbit coupling and 2.52 eV without.", "The remaining notes are on the crystal's structure and ground state.", "The crystal's relaxation began in space group P1 with 36 atoms in the primitive cell, and ended within 0.03 Å of the higher symmetry of space group P-1."]}, "run_times": {"this_property": ["r²SCAN+rVV10 single point, 18 runs: from 7 s (18 atoms, 15 k-points, cell with vacuum) to 26 s (36 atoms, 45 k-points) on 16 vCPUs, summing to 4.3 min.", "r²SCAN+rVV10 single point (18 atoms, 12 k-points, cell with vacuum): 31 s on 4 vCPUs (Intel Xeon).", "r²SCAN+rVV10 relaxation in a fixed cell, 19 runs (18 atoms, 15 k-points, cell with vacuum): from 12 s (8 steps) to 41 s (9 steps) on 16 vCPUs, summing to 8.1 min.", "r²SCAN+rVV10 single point with band energies, 4 runs (18 atoms, 15 k-points, cell with vacuum): from 19 s (bands at 28 k-points) to 74 s (bands at 79 k-points) on 16 vCPUs (Intel Xeon), summing to 2.8 min.", "HSE06 single point with band energies, 2 runs: 42 s (18 atoms, 12 k-points, bands at 3 k-points, cell with vacuum) and 96 s (36 atoms, 24 k-points, bands at 2 k-points) on 32 vCPUs (Intel Xeon).", "r²SCAN+rVV10+SOC single point with band energies (18 atoms, 12 k-points, bands at 11 k-points, cell with vacuum): 54 s on 16 vCPUs (Intel Xeon).", "Together these used 5.6 vCPU-hours."]}}